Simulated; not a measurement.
{"formula": "PrSi2", "space_group": "I4_1/amd", "property": "Bader charges", "method": {"name": "r²SCAN, with Bader's analysis of the density", "program": "our DFT code", "known_error": "In our tests on ten compounds of lanthanides with 4f in the core, our DFT code's charge on the lanthanide was 0.03 to 0.08 e higher than VASP's, and no other element's differed by more."}, "notes": ["A Bader charge is not an oxidation state: in a salt it's usually smaller, and in an alloy it also counts how the atoms share the space.", "Our own script averages the atoms' charges, and gives any maximum of the density on a bond between two like atoms of a non-metal or metalloid to those atoms.", "Electrons between the atoms, as in an electride, count as an atom's unless the density has a maximum there.", "The remaining notes are on the crystal's structure and ground state.", "Pr is calculated as trivalent, with its 4f electrons held in the core, so their moment and levels are left out. Its PAW file is pslibrary's, regenerated with an added f projector that was set by agreement with VASP."], "caution": "The crystal's structure or ground state is in some doubt; see the notes after the results.", "values": {"mean_charges_e": {"Pr": 1.44, "Si": -0.72}, "mean_basin_volumes_Å3": {"Pr": 21.1, "Si": 21.2}}, "structure": {"origin_choice": 2, "cell": {"a": 4.304, "c": 13.717}, "sites": [["Pr", "4a", 0, 0.75, 0.125], ["Si", "8e", 0, 0.25, 0.29]], "relaxed_in": "r²SCAN", "starting_structure": "a calculated one from the Materials Project"}, "ground_state": {"method": "r²SCAN", "program": "our DFT code", "energy_above_hull_meV_per_atom": 10, "magnetic_order_without_4f_moments": "none"}, "notes_on_the_results": {"notes": ["The remaining notes are on the crystal's structure and ground state.", "Learned potentials relaxed some other structures of this formula and put them higher, and DFT didn't calculate them, so one may still be lower."]}, "run_times": {"this_property": ["Our DFT code, r²SCAN single point with Bader charges (6 atoms, 800 k-points): 14 s on 4 vCPUs (AMD EPYC)."]}}